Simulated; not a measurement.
{"formula": "RbAuF6", "space_group": "R-3", "property": "refractive index and optical absorption", "method": {"name": "r²SCAN by independent particles, moved to HSE06's gap, without excitons, local fields, phonons or spin–orbit coupling", "program": "dft", "known_error": "In our tests on 54 crystals with direct gaps over 1.2 eV, it missed the refractive index measured below the gap by 3% on average, while Abbe numbers were about a quarter too high, and absorption near the edge was often only half the measured."}, "notes": ["If p, d or f levels of Au form a band edge, spin–orbit coupling mixes them, which can brighten a weak or forbidden transition, though not one that parity forbids.", "If this gap lies between the filled and the empty d levels of Au, excitations within that shell can absorb light far below it.", "The onsets share the error of HSE06's gap. In our one test on a compound with trivalent Cu, Ag or Au, the mixed-valent AgO, HSE06's gap was a few tenths of an eV narrower than the measured one, though it often overstates other metals' gaps between d levels.", "Coordinates of k are in the reciprocal axes of the conventional cell.", "The remaining notes are on the crystal's structure and ground state.", "In our tests on compounds of Rh, Ir, Pd, Pt or Au with oxygen or a halogen, the gap in r²SCAN was typically 30 to 50% narrower than HSE06's, which may itself be too wide."], "values": {"refractive_index_at_long_wavelengths": 1.68, "electronic_permittivity": 2.83, "refractive_index_at_589_nm": 1.71, "refractive_index_at_589_nm_by_polarisation": {"across c": 1.7, "along c": 1.73}, "birefringence_at_long_wavelengths": 0.027, "birefringence_at_589_nm": 0.029, "abbe_number": 29, "onset_of_direct_absorption_at_1_per_μm_eV": 4.61, "onset_above_band_gap_eV": 0.09, "onset_of_direct_absorption_at_10_per_μm_eV": 5.82, "direct_absorption_at_589_nm_per_μm": 0, "efficiency_of_an_ideal_solar_cell_0.5_μm_thick_by_direct_absorption_percent": 0.0}, "structure": {"cell": {"a": 7.623, "c": 7.556}, "sites": [["Rb", "3a", 0, 0, 0], ["Au", "3b", 0, 0, 0.5], ["F", "18f", 0.0558, 0.2234, 0.6505]], "relaxed_in": "r²SCAN", "starting_structure": "a calculated one from the Materials Cloud three-dimensional crystals database, as copied in the data set Massive Atomic Diversity"}, "ground_state": {"method": "r²SCAN", "program": "dft", "energy_above_hull_meV_per_atom": 0, "magnetic_order": "none"}, "notes_on_the_results": {"notes": ["Every transition is moved up by 1.65 eV, which makes the least direct gap 4.52 eV, as in HSE06. That is also its band gap.", "The transition across r²SCAN's least direct gap, at the zone-boundary point k = (0.5, 0.5, 0), is forbidden or nearly so: its Kane energy 2|p|²/m is under 0.01 eV. The first transition at that point whose mean Kane energy is 1 eV or more lies 2.75 eV higher.", "The polarisations' onsets lie close together: their spread, from where one reaches 1 per μm to where all do, is 0.03 eV.", "Up to 12 eV, the mean ε₂, smoothed, has peaks of 0.54 at 4.9 eV, 4.6 at 6.3 eV and 18 at 7.6 eV.", "In hindsight, the test on AgO probably shows no error of HSE06's."]}, "run_times": {"this_property": ["HSE06 single point with band energies (8 atoms, 81 k-points, bands at 3 k-points): 13 s on 16 vCPUs (AMD EPYC).", "r²SCAN single point with independent-particle optics, 2 runs (8 atoms, 162 k-points): 9 s (1 k-point for the optics, 14 empty bands) and 95 s (27 empty bands) on 4 vCPUs (AMD EPYC).", "Together these used 10 vCPU-minutes."]}}